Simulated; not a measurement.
{"formula": "ScAgSn2", "space_group": "P4/mmm", "property": "relaxed structure and formation energy", "method": {"name": "r²SCAN", "program": "dft", "known_error": "On alloys and other crystals with few anions or none in our tests, it missed measured formation enthalpies by 0.05 eV per atom and volumes by 1.5% on average. Its competing phases and elements may have used any of our builds. Put on one zero, their energies agreed within 0.13 meV per atom in nine of ten, but about one magnetic run in fifty ended in another state."}, "notes": ["A learned potential took the relaxation's first steps, and DFT finished it. No distortion of lower symmetry was looked for, except any that an order of spins or orbitals brings, so the crystal may be unstable against one.", "The values with spin–orbit coupling rest on a further run, with no atom moved. All the others leave it out.", "The hull is built from a list of measured and predicted phases of these elements, in the same method. Most of those were relaxed by a learned potential and then loosely by DFT, which in a few left the potential's cell as it was.", "In our tests the cohesive energies of 22 transition metals missed by 0.4 eV per atom on average, and a compound carries its elements' errors in proportion.", "The states at the Fermi level are averaged over about 0.1 eV.", "The formation energy is relative to hcp Sc (ferromagnetic in r²SCAN, unlike the real metal; the moments lower that metal by about 40 meV per Sc atom), fcc Ag and grey Sn.", "Our list of phases has no other structure of this formula, so none was compared.", "r²SCAN puts grey tin, the reference for Sn, about 0.1 eV per atom too far below white tin, the metal (against the real difference in Mehl et al., arXiv:2010.07168). So a metal's formation energy can be about 0.1 eV too high for each Sn atom, as our fit to measured intermetallics also finds, with a wide scatter. That changes its energy above the hull only where elemental Sn is a competing phase."], "values": {"formation_energy_eV_per_atom": -0.32, "energy_above_hull_meV_per_atom": 55, "cohesive_energy_eV_per_atom": 3.67, "band_gap_eV": 0.0, "states_at_fermi_level_per_eV_per_atom": 0.44, "unenhanced_sommerfeld_coefficient_mJ_per_K2_per_mol_of_atoms": 1.03, "density_g_per_cm3": 7.5, "volume_Å3_per_atom": 21.59, "magnetic_order": "none", "formation_energy_with_spin_orbit_eV_per_atom": -0.319, "band_gap_with_spin_orbit_eV": 0.0, "states_at_fermi_level_with_spin_orbit_per_eV_per_atom": 0.44, "dimensions_of_bonding": 3, "is_polar": false, "nearest_neighbours_Å": {"Ag–Sn": 3.09, "Sc–Sn": 3.09}, "neighbours": {"Sc": "8 Sn at 3.09 Å and 4 Ag at 3.21 Å [cuboctahedron]", "Ag": "8 Sn at 3.09 Å and 4 Sc at 3.21 Å [cuboctahedron]", "Sn": "4 Sc at 3.09 Å, 4 Ag at 3.09 Å and 4 Sn at 3.21 Å [cuboctahedron]"}, "lowest_mixture_of_other_formulas": [{"formula": "ScAgSn", "space_group": "P6_3mc", "share_of_atoms": 0.75, "formation_energy_eV_per_atom": -0.499, "structure_is_by_analogy": true}, {"formula": "Sn", "share_of_atoms": 0.25}], "energy_above_that_mixture_meV_per_atom": 55}, "structure": {"cell": {"a": 4.54, "c": 4.189}, "sites": [["Sc", "1a", 0, 0, 0], ["Ag", "1c", 0.5, 0.5, 0], ["Sn", "2e", 0, 0.5, 0.5]], "relaxed_in": "r²SCAN", "before_relaxation": {"source": "a calculated one, made by putting other elements into a structure from the Materials Project or the Crystallography Open Database and relaxing it with the learned potential PET-OMat", "space_group": "P4/mmm", "cell": {"a": 4.569, "c": 4.248}, "sites": [["Sc", "1a", 0, 0, 0], ["Ag", "1c", 0.5, 0.5, 0], ["Sn", "2e", 0, 0.5, 0.5]]}}, "notes_on_the_results": {"notes": ["The ScAgSn in the mixture lies 9 meV per atom below a measured form, which is in space group Ima2 (COD 4307155).", "The relaxed crystal is itself among the listed phases, one from Alexandria.", "No lower state came from starting with parallel or opposed spins."]}, "run_times": {"relaxation_and_ground_state": ["r²SCAN single point, 11 runs: from 6 s (4 atoms, 96 k-points, spin-polarised) to 16 s (8 atoms, 180 k-points, spin-polarised, light settings) on 4 vCPUs (AMD EPYC), summing to 1.8 min.", "r²SCAN relaxation (4 atoms, 432 k-points, 5 steps): 10 s on 4 vCPUs (AMD EPYC).", "r²SCAN relaxation (4 atoms, 2,420 k-points, 5 steps): 11 s on 16 vCPUs (AMD EPYC).", "r²SCAN single point with band energies (4 atoms, 490 k-points, bands at 229 k-points): 10 s on 4 vCPUs (AMD EPYC).", "r²SCAN single point with density of states (4 atoms, 2,000 k-points): 17 s on 4 vCPUs (AMD EPYC).", "r²SCAN+SOC single point with density of states (4 atoms, 2,000 k-points): 21 s on 16 vCPUs (AMD EPYC).", "Together these used 18 vCPU-minutes."]}}